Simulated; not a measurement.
{"formula": "CsTaN2", "space_group": "Fd-3m", "property": "spin–orbit splittings at the band edges", "method": {"name": "r²SCAN with spin–orbit coupling", "program": "dft", "known_error": "In our tests on 11 semiconductors with no atom heavier than tellurium, r²SCAN's split-off energies were typically 5% under the measured ones (in Carrier and Wei, arXiv:cond-mat/0403409), while its gaps are usually too narrow, and its spin splittings have had only one test against measurement (Sakano et al., arXiv:1205.3005)."}, "notes": ["The bands, and so the gap, were made self-consistent with spin–orbit coupling, with no atom moved.", "The crystal has an inversion, which with time reversal keeps every level twofold, so no band's spins are split.", "The remaining notes are on the crystal's structure and ground state.", "The gap in r²SCAN is typically 20 to 30% too narrow, by our tests."], "structure": {"origin_choice": 2, "cell": {"a": 8.885}, "sites": [["Cs", "8a", 0.125, 0.125, 0.125], ["Ta", "8b", 0.375, 0.375, 0.375], ["N", "16d", 0.5, 0.5, 0.5]], "relaxed_in": "r²SCAN", "starting_structure": "a calculated one from the Open Quantum Materials Database"}, "values": {"r²SCAN_gap_without_the_coupling_eV": 2.52, "r²SCAN_gap_with_the_coupling_eV": 2.45, "valence_top_at": "L", "conduction_bottom_at": "Γ", "valence_spin_splitting_meV": 0, "valence_spin_splitting_coefficient_α_eV_Å": 0, "conduction_spin_splitting_meV": 0, "conduction_spin_splitting_coefficient_α_eV_Å": 0}, "measured": ["Measured: band gap 2.2 eV (powder, diffuse reflectance)."], "ground_state": {"method": "r²SCAN", "program": "dft", "energy_above_hull_meV_per_atom": 0, "magnetic_order": "none"}, "notes_on_the_results": {"notes": ["Without the coupling, neither edge is a threefold level that lies clear of the other bands, so no split-off energy is given."]}, "run_times": {"this_property": ["r²SCAN+SOC single point with band energies (8 atoms, 4×4×4 k-mesh, with a search for the band edges over many further k-points): 6 s on 16 vCPUs (Intel Xeon)."]}}